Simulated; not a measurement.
{"formula": "Na3Er3TeS8", "space_group": "R-3m", "property": "band gap", "method": {"name": "HSE06, without phonons or spin–orbit coupling, but for the values that name the coupling", "program": "our DFT code", "known_error": "In our tests on six semiconductors with 4f electrons in the core, HSE06's gap was narrower than the measured one, mostly an edge of absorption, by 0.35 eV on average and by up to 0.6."}, "notes": ["HSE06's band edges were sought on its k-mesh, at points where the ground state's bands lie at or near their edges, and where its own levels pointed to a narrower gap. So a place that symmetry doesn't fix is usually taken from those bands, and is only rough.", "Real 4f levels can lie within the gap, and absorb light below it.", "Coordinates of k are in the reciprocal axes of the conventional cell.", "The remaining notes are on the crystal's structure and ground state.", "Er is calculated as trivalent, with its 4f electrons held in the core, so their moment and levels are left out. Its PAW file is pslibrary's, regenerated with an added f projector that was set by agreement with VASP.", "The ground state's values with spin–orbit coupling are our DFT code's without it, plus the changes that VASP finds in r²SCAN, since our DFT code can't add it with our PAW files that hold 4f electrons in the core."], "structure": {"cell": {"a": 7.838, "c": 19.924}, "sites": [["Na", "9d", 0.5, 0, 0.5], ["Er", "9e", 0.5, 0, 0], ["Te", "3a", 0, 0, 0], ["S", "6c", 0, 0, 0.2584], ["S", "18h", 0.1638, 0.8362, 0.0742]], "relaxed_in": "r²SCAN", "starting_structure": "a calculated one from the Alexandria database"}, "values": {"band_gap_eV": 2.42, "gap_type": "indirect", "valence_top_at": "near k = (0.2, 0.4, 1)", "conduction_bottom_at": "zone-boundary point k = (0, 0, 1.5)", "least_direct_gap_eV": 2.66, "least_direct_gap_at": "zone-boundary point k = (0.5, 0, 0.5)", "band_gap_with_spin_orbit_eV": 2.37, "least_direct_gap_with_spin_orbit_eV": 2.6}, "ground_state": {"method": "r²SCAN", "program": "our DFT code", "energy_above_hull_meV_per_atom": 17, "band_gap_eV": 2.07, "band_gap_with_spin_orbit_eV": 2.02, "magnetic_order_without_4f_moments": "none"}, "notes_on_the_results": {"notes": ["The gap with spin–orbit coupling is HSE06's, less the 0.05 eV that the coupling takes from the gap in VASP's r²SCAN on this structure. That is only an estimate. The least direct gap with it is estimated in the same way. The coupling can't be added in our DFT code, since our PAW files with 4f electrons in the core are only scalar-relativistic."]}, "run_times": {"this_property": ["Our DFT code, HSE06 single point with band energies (15 atoms, 3×3×3 k-mesh, bands at 4 k-points): 1.8 min on 16 vCPUs (Intel Xeon)."]}}